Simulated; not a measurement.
{"formula": "NiIr2Zn8", "space_group": "Immm", "property": "Bader charges", "method": {"name": "r²SCAN, with Bader's analysis of the density", "program": "our DFT code", "known_error": "In our tests on over 100 crystals, our DFT code's and VASP's mean charges of an element differed by 0.01 e in the median, and by about 0.3 e at most, in perchlorates, where our DFT code's match a calculation with all the electrons."}, "notes": ["Sites are numbered by element in the order of the structure's list, and are given only where an element's atoms differ by 0.05 e or more.", "A Bader charge is not an oxidation state: in a salt it's usually smaller, and in an alloy it also counts how the atoms share the space.", "Our own script averages the atoms' charges, and gives any maximum of the density on a bond between two like atoms of a non-metal or metalloid to those atoms.", "Electrons between the atoms, as in an electride, count as an atom's unless the density has a maximum there.", "The values leave out spin–orbit coupling."], "values": {"mean_charges_e": {"Ni": -0.27, "Ir": -1.12, "Zn": 0.31}, "charges_of_unlike_sites_e": {"Zn1": 0.23, "Zn2": 0.33, "Zn3": 0.35}, "mean_basin_volumes_Å3": {"Ni": 13.2, "Ir": 20.2, "Zn": 12.3}}, "structure": {"cell": {"a": 4.122, "b": 6.899, "c": 10.706}, "sites": [["Ni", "2a", 0, 0, 0], ["Ir", "4i", 0, 0, 0.2842], ["Zn", "4h", 0, 0.1817, 0.5], ["Zn", "4j", 0.5, 0, 0.1347], ["Zn", "8l", 0, 0.2973, 0.144]], "relaxed_in": "r²SCAN", "starting_structure": "a calculated one from the Alexandria database"}, "ground_state": {"method": "r²SCAN", "program": "our DFT code", "energy_above_hull_meV_per_atom": 66, "magnetic_order": "none"}, "run_times": {"this_property": ["Our DFT code, r²SCAN single point with Bader charges (11 atoms, 576 k-points): 56 s on 4 vCPUs (AMD EPYC)."]}}